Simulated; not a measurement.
{"series": "Al(CH3CH(CH2)CH3)3* + TiBr4* → Al(CH3CH(CH2)CH3)3Br* + TiBr3* (CH3CH(CH2)CH3 is isobutyl, C4H9), on the clean faces of conductors", "what_changes": "the face", "about": "These values are gathered from the members' own records, and the series may have further members that aren't given here. A pair of members is compared in the methods that have both. The methods disagree on it if two put it in opposite orders, each by more than any stated margin, and it's otherwise too close to tell if one is within that margin. Signs are counted likewise. A percentage is null where the mean size is within the margin. Agreement between methods doesn't show that they're right.", "quantities": [{"quantity": "the reaction's energy, in eV", "methods_and_checks": ["Plane-wave PAW DFT. rev-vdW-DF2 made the structures and vibrations, from starts that learned potentials proposed, and r²SCAN+rVV10, optB88-vdW and RPBE are single points on those structures. optB88-vdW is close kin to rev-vdW-DF2, so their agreement shows little, and RPBE has no dispersion, so it binds large fragments too weakly. A star marks what is adsorbed. Each fragment is alone in its cell on a clean face, where a film that grows is crowded and rough. Energies are electronic, with no zero-point energy unless they say so. Against 9 binding energies of H, O and small molecules on Ru, Rh and Ir, derived from measurements, the mean absolute error was 0.33 eV (29% of the mean size) in rev-vdW-DF2, 0.49 (43%) in r²SCAN+rVV10, 0.33 (29%) in optB88-vdW and 0.29 (25%) in RPBE. In rev-vdW-DF2, all of them were too strong. RPBE's error is mostly that of NH₃ and two alkanes, which it binds too weakly or not at all. In rev-vdW-DF2, 7 differences between them of over 0.2 eV (0.61 on average) were 25% off, and 100% had the right sign. So rev-vdW-DF2 missed our pass mark (0.2 eV and 25%, with differences under 50% off and 85% right in sign). Trends between faces are barely tested. No measured case had a halogen, a precursor or a large ligand, or was on Mo or a compound. In all 26 whole reactions that were checked against tabulated enthalpies (of metal halides, carbonyls and RuO₄), all four methods put the way from the gaseous precursor to the film too far uphill, by a mean 1.6 to 1.9 eV a molecule (47% to 57% of the mean size). Their spread doesn't show this error, and how it's shared among the steps is unknown."], "members": [{"member": "Al₃Ti(110)", "note": "TiBr4* has a moment in r²SCAN+rVV10 that differs from rev-vdW-DF2's by over 2 μB, so that energy may include the slab's own magnetism. TiBr4* had the program's warning on its electronic state: unconfirmed state. TiBr3* has a moment in r²SCAN+rVV10 that differs from rev-vdW-DF2's by over 2 μB, so that energy may include the slab's own magnetism. TiBr3* had the program's warning on its electronic state: unconfirmed state.", "rev-vdW-DF2": 0.19, "r²SCAN+rVV10": 0.18, "optB88-vdW": 0.07, "RPBE": -0.23}, {"member": "γ-TiAl(110)", "note": "TiBr3* has a moment, but r²SCAN+rVV10 would make the whole slab a magnet. So that method ran without spin, and its energy includes rev-vdW-DF2's change with spin, of -0.00 eV. TiBr3* has a moment in RPBE that differs from rev-vdW-DF2's by over 2 μB, so that energy may include the slab's own magnetism.", "rev-vdW-DF2": 0.16, "r²SCAN+rVV10": 0.34, "optB88-vdW": 0.01, "RPBE": -0.29}], "agreement": {"margin": 0.05, "all methods but RPBE": {"on_each_member's_sign": {"agree": 1, "disagree": 0, "too_close_to_tell": 1}, "on_each_pair's_order": {"agree": 0, "disagree": 1}}, "all methods": {"on_each_member's_sign": {"agree": 0, "disagree": 2}, "on_each_pair's_order": {"agree": 0, "disagree": 1}}, "r²SCAN+rVV10 against rev-vdW-DF2": {"on_each_member's_sign": {"agree": 2, "disagree": 0}, "on_each_pair's_order": {"agree": 0, "disagree": 0, "too_close_to_tell": 1}, "mean_difference": 0.085, "mean_absolute_difference_as_percent_of_the_mean_size": 54.3, "mean_absolute_difference_in_changes_between_members_as_percent_of_their_mean_size": null}, "optB88-vdW against rev-vdW-DF2": {"on_each_member's_sign": {"agree": 1, "disagree": 0, "too_close_to_tell": 1}, "on_each_pair's_order": {"agree": 0, "disagree": 0, "too_close_to_tell": 1}, "mean_difference": -0.135, "mean_absolute_difference_as_percent_of_the_mean_size": 77.1, "mean_absolute_difference_in_changes_between_members_as_percent_of_their_mean_size": null}, "RPBE against rev-vdW-DF2": {"on_each_member's_sign": {"agree": 0, "disagree": 2}, "on_each_pair's_order": {"agree": 0, "disagree": 0, "too_close_to_tell": 1}, "mean_difference": -0.435, "mean_absolute_difference_as_percent_of_the_mean_size": 248.6, "mean_absolute_difference_in_changes_between_members_as_percent_of_their_mean_size": null}}}, {"quantity": "the barrier, as the rise from the reactants to the highest of them, the top and the products, in eV", "methods_and_checks": ["Plane-wave PAW DFT. rev-vdW-DF2 made the structures and vibrations, from starts that learned potentials proposed, and r²SCAN+rVV10, optB88-vdW and RPBE are single points on those structures. optB88-vdW is close kin to rev-vdW-DF2, so their agreement shows little, and RPBE has no dispersion, so it binds large fragments too weakly. A star marks what is adsorbed. Each fragment is alone in its cell on a clean face, where a film that grows is crowded and rough. Energies are electronic, with no zero-point energy unless they say so. Against 15 barriers of small molecules on Ru, Rh, Ir and NiAl, derived from measurements (three are those of functionals that match molecular beams, one of them RPBE), the mean absolute error was 0.41 eV (46% of the mean size) in rev-vdW-DF2, 0.50 (55%) in r²SCAN+rVV10, 0.35 (39%) in optB88-vdW and 0.16 (18%) in RPBE. On average rev-vdW-DF2 put the 7 from the gas 0.56 eV (77%) too low, the 5 splittings on the surface 0.29 eV (31%) too low and the 3 recombinations 0.28 eV (22%) too high. In rev-vdW-DF2, 29 differences between them of over 0.2 eV (0.87 on average) were 58% off, and 86% had the right sign. So rev-vdW-DF2 missed our pass mark (0.2 eV and 25%, with differences under 50% off and 85% right in sign). RPBE met it. Trends between faces are barely tested. No measured case had a halogen, a precursor or a large ligand, or was on Mo or a silicide. In all 26 whole reactions that were checked against tabulated enthalpies (of metal halides, carbonyls and RuO₄), all four methods put the way from the gaseous precursor to the film too far uphill, by a mean 1.6 to 1.9 eV a molecule (47% to 57% of the mean size). Their spread doesn't show this error, and how it's shared among the steps is unknown."], "members": [{"member": "Al₃Ti(110)", "note": "TiBr4* has a moment in r²SCAN+rVV10 that differs from rev-vdW-DF2's by over 2 μB, so that energy may include the slab's own magnetism. TiBr4* had the program's warning on its electronic state: unconfirmed state. TiBr3* has a moment in r²SCAN+rVV10 that differs from rev-vdW-DF2's by over 2 μB, so that energy may include the slab's own magnetism. TiBr3* had the program's warning on its electronic state: unconfirmed state. The top has a moment in r²SCAN+rVV10 that differs from rev-vdW-DF2's by over 2 μB, so that energy may include the slab's own magnetism. The top had the program's warning on its electronic state: unconfirmed state.", "rev-vdW-DF2": 0.58, "r²SCAN+rVV10": 0.61, "optB88-vdW": 0.44, "RPBE": 0.06}, {"member": "γ-TiAl(110)", "note": "TiBr3* has a moment, but r²SCAN+rVV10 would make the whole slab a magnet. So that method ran without spin, and its energy includes rev-vdW-DF2's change with spin, of -0.00 eV. TiBr3* has a moment in RPBE that differs from rev-vdW-DF2's by over 2 μB, so that energy may include the slab's own magnetism. The top has a moment, but r²SCAN+rVV10 would make the whole slab a magnet. So that method ran without spin, and its energy includes rev-vdW-DF2's change with spin, of -0.00 eV. The top has a moment in RPBE that differs from rev-vdW-DF2's by over 2 μB, so that energy may include the slab's own magnetism. ", "rev-vdW-DF2": 0.57, "r²SCAN+rVV10": 0.79, "optB88-vdW": 0.38, "RPBE": 0.36}], "agreement": {"margin": 0.05, "all methods but RPBE": {"on_each_member's_sign": {"agree": 2, "disagree": 0}, "on_each_pair's_order": {"agree": 0, "disagree": 1}}, "all methods": {"on_each_member's_sign": {"agree": 2, "disagree": 0}, "on_each_pair's_order": {"agree": 0, "disagree": 1}}, "r²SCAN+rVV10 against rev-vdW-DF2": {"on_each_member's_sign": {"agree": 2, "disagree": 0}, "on_each_pair's_order": {"agree": 0, "disagree": 0, "too_close_to_tell": 1}, "mean_difference": 0.125, "mean_absolute_difference_as_percent_of_the_mean_size": 21.7, "mean_absolute_difference_in_changes_between_members_as_percent_of_their_mean_size": null}, "optB88-vdW against rev-vdW-DF2": {"on_each_member's_sign": {"agree": 2, "disagree": 0}, "on_each_pair's_order": {"agree": 0, "disagree": 0, "too_close_to_tell": 1}, "mean_difference": -0.165, "mean_absolute_difference_as_percent_of_the_mean_size": 28.7, "mean_absolute_difference_in_changes_between_members_as_percent_of_their_mean_size": null}, "RPBE against rev-vdW-DF2": {"on_each_member's_sign": {"agree": 2, "disagree": 0}, "on_each_pair's_order": {"agree": 0, "disagree": 0, "too_close_to_tell": 1}, "mean_difference": -0.365, "mean_absolute_difference_as_percent_of_the_mean_size": 63.5, "mean_absolute_difference_in_changes_between_members_as_percent_of_their_mean_size": null}}}]}